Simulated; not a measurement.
{"formula": "BaBi2O4", "space_group": "R-3m", "property": "effective masses", "method": {"name": "r²SCAN+rVV10 without spin–orbit coupling or phonons, as the bare bands' conductivity masses, averaged over each edge's carriers at 300 K", "program": "The DFT code and BoltzTraP2 26.3.1", "known_error": "Without spin–orbit coupling, masses in compounds of Tl, Pb, Bi, Po or At can be far off, and in our tests on two lead chalcogenides were about four times the measured ones or more."}, "notes": ["A carrier's mass is the harmonic mean over directions.", "The distance to the next band is the least at one k-point, among the states within 0.1 eV of the edge.", "Spin–orbit coupling on its heavy atoms can change the masses markedly.", "Values are capped at 50 mₑ. A heavier mass is only rough, and the interpolation's noise can make it far too light.", "Coordinates of k are in the reciprocal axes of the conventional cell.", "The remaining notes are on the crystal's structure and ground state.", "Without spin–orbit coupling, a wide gap in r²SCAN+rVV10 of an oxide of Bi is typically within about 10% of the measured edge of absorption."], "values": {"electron_mass_mₑ": 1.9, "electron_masses_by_direction_mₑ": {"in the ab plane": 1.3, "along c": 14}, "electron_density_of_states_mass_mₑ": 5.0, "effective_density_of_conduction_states_at_300_K_per_cm3": 2.8e+20, "conduction_bottom_at": "zone-boundary point k = (0, 0.5, 1)", "distance_to_the_next_conduction_band_eV": 0.93, "hole_mass_mₑ": 1.5, "hole_masses_by_direction_mₑ": {"in the ab plane": 0.97, "along c": "over 50"}, "hole_density_of_states_mass_mₑ": 5.9, "effective_density_of_valence_states_at_300_K_per_cm3": 3.6e+20, "valence_top_at": "near k = (0.33, 0.33, 0.33)", "distance_to_the_next_valence_band_eV": 0.0}, "structure": {"cell": {"a": 4.024, "c": 30.299}, "sites": [["Ba", "3a", 0, 0, 0], ["Bi", "6c", 0, 0, 0.2242], ["O", "6c", 0, 0, 0.1093], ["O", "6c", 0, 0, 0.2907]], "relaxed_in": "r²SCAN+rVV10", "starting_structure": "a calculated one from the Alexandria database"}, "ground_state": {"method": "r²SCAN+rVV10", "program": "dft", "energy_above_hull_meV_per_atom": 96, "magnetic_order": "none"}, "notes_on_the_results": {"notes": ["Holes, whose edge lies at a point near k = (0.33, 0.33, 0.33): 0.97 mₑ in the ab plane and 130 along c, with a harmonic mean of 1.45. Their density-of-states mass, with all bands and valleys, is 5.89 mₑ. At the edge's own wavevector, the next band lies 0.01 eV lower. Among the states within 0.1 eV of the edge, that vertical distance falls to zero.", "The remaining notes are on the crystal's structure and ground state.", "The crystal lies 96 meV per atom above another structure of this formula, one built by analogy with a form of SrBi₂O₄, in space group C2/m."]}, "run_times": {"this_property": ["r²SCAN+rVV10 single point with band energies, 2 runs (7 atoms, 100 k-points): 5 s (bands at 2 k-points) and 8 s (bands at 49 k-points) on 4 vCPUs (AMD EPYC).", "r²SCAN+rVV10 single point with band energies, 4 runs (7 atoms, 100 k-points): from 8 s (bands at 220 k-points) to 12 s (bands at 320 k-points) on 16 vCPUs (AMD EPYC), summing to 39 s.", "BoltzTraP2, band interpolation and Boltzmann transport (7 atoms, 3 bands, 469 irreducible k-points): 5 s on 4 vCPUs (AMD EPYC).", "Together these used 12 vCPU-minutes."]}}